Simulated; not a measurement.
{"formula": "BaMn(CO3)2", "space_group": "R-3", "property": "refractive index and optical absorption", "method": {"name": "r²SCAN+U by independent particles, moved to HSE06's gap, without excitons, local fields, phonons or spin–orbit coupling", "program": "dft", "known_error": "We have no test on magnets, and in our tests on 54 other crystals with direct gaps over 1.2 eV, it missed the refractive index measured below the gap by 3% on average."}, "notes": ["In a magnet one shift for all transitions is crude, and those within an ion's own shell, which colour many such crystals, are missing.", "The onsets share the error of HSE06's gap. We have no test on such salts of divalent manganese, and in our tests on ten ionic halides without moments, to which it gave 4 to 6 eV, HSE06 was 1.1 to 2.6 eV narrower than the measured band gap.", "The remaining notes are on the crystal's structure and ground state.", "In our tests on oxides of divalent Mn or Ni, the gap in r²SCAN with a U was mostly too narrow, by up to 1.8 eV.", "r²SCAN+U can choose the wrong magnetic order, or give one to a crystal that really has none."], "caution": "Some of these results are doubtful; see the notes after them.", "values": {"refractive_index_at_long_wavelengths": 1.69, "electronic_permittivity": 2.87, "refractive_index_at_589_nm": 1.71, "refractive_index_at_589_nm_by_polarisation": {"across c": 1.77, "along c": 1.59}, "birefringence_at_long_wavelengths": 0.175, "birefringence_at_589_nm": 0.187, "abbe_number": 51, "onset_of_direct_absorption_at_1_per_μm_eV": 5.48, "onset_above_band_gap_eV": 0.33, "onset_of_direct_absorption_at_10_per_μm_eV": 6.02, "direct_absorption_at_589_nm_per_μm": 0, "efficiency_of_an_ideal_solar_cell_0.5_μm_thick_by_direct_absorption_percent": 0.0}, "structure": {"cell": {"a": 5.103, "c": 17.265}, "sites": [["Ba", "3a", 0, 0, 0], ["Mn", "3b", 0, 0, 0.5], ["C", "6c", 0, 0, 0.2417], ["O", "18f", 0.0484, 0.4738, 0.9103]], "relaxed_in": "r²SCAN+U (U = 1.7 eV on Mn)", "starting_structure": "a calculated one from the Open Quantum Materials Database"}, "ground_state": {"method": "r²SCAN+U", "program": "dft", "energy_above_hull_meV_per_atom": 15, "magnetic_order": "antiferromagnetic"}, "notes_on_the_results": {"notes": ["Every transition is moved up by 1.03 eV, which makes the least direct gap 5.15 eV, as in HSE06. That is also its band gap.", "The transition across r²SCAN+U's least direct gap is forbidden or nearly so: its Kane energy 2|p|²/m is under 0.01 eV. The first transition at that point whose mean Kane energy is 1 eV or more lies 2.47 eV higher.", "Direct absorption that is under 1 per μm, but can still matter in a thick piece, begins at the least direct gap of 5.15 eV.", "Some polarisation reaches 1 per μm at 5.41 eV, and at 5.95 eV all of them do, a spread of 0.54 eV. By axis, it is first reached at 5.44 eV across c and 5.95 eV along c.", "Up to 12 eV, the mean ε₂, smoothed, has peaks of 0.86 at 6.6 eV and 3.5 at 8.8 eV.", "The order of its spins splits polarisations that the given structure makes alike, so the spread of the onsets is unsure, and the birefringence may owe something to that order."]}, "run_times": {"this_property": ["HSE06 single point with band energies (20 atoms, 24 k-points, bands at 5 k-points, spin-polarised): 39 s on 16 vCPUs (AMD EPYC).", "r²SCAN+U single point with independent-particle optics, 2 runs (20 atoms, 200 k-points, spin-polarised): 63 s (1 k-point for the optics, 54 empty bands) and 68 min (78 empty bands) on 16 vCPUs (AMD EPYC).", "Together these used 19 vCPU-hours."]}}